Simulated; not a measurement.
{"film": "amorphous In–Zn oxide (In:Zn = 5:1)", "defect": "one added H", "series": "Added H atoms in amorphous In–Zn oxide (In:Zn = 5:1), from site to site", "method": "Plane-wave PAW DFT in our DFT code, at the one k-point (¼, ¼, ¼) and at the film's own fixed lattice. r²SCAN found the structures, with the middle of a smooth cutoff at 330 eV in the searches and then at 540 eV. HSE06, DD-PBE0 and HISS are single points at those structures, at 510 eV. DD-PBE0 has 1/ε∞ = 0.244 of exact exchange, by the film's calculated ε∞, and HISS is a double range-separated hybrid. An even number of electrons was relaxed without spin, and then tested for a lower magnetic state in r²SCAN, but in the hybrids only at saddles with a narrow gap. \"HSE06, relaxed\" is no single point, but has each structure converged again in HSE06. At each charge DFT relaxed starting structures about the site, and for a full shell that stayed there a learned potential proposed more. The lowest form at the site was taken, which needn't be the lowest in the cell. Where hops were searched, it then settled, step by step, into any lower minimum that it reaches with its electrons kept, either over less than 0.2 eV or, if that minimum is no hop away, by a way no higher than its lowest hop. Values are for the settled form unless they say otherwise. H was searched throughout one sphere, of radius 3.5 Å about an O, so its forms lie at different places. At +1 it's a hydroxyl. At −1 it was searched as H⁻ on metal, and separately as a hydroxyl beside two electrons that metals trap within 4.2 Å of the H, and a level takes the lower of those in each method unless it says otherwise. That second search mostly began by drawing two metals together as the O between them made way. It had no learned potential, hops or settling, so how fast its form arises is unknown, and charge 0 wasn't started from it. A hop moves an O or H by over 1.5 Å to another site, or changes what an H is bonded to. It keeps any trapped electrons at every minimum and saddle on its way, and in r²SCAN has a barrier back of at least 0.15 eV. Its barrier is r²SCAN's highest saddle over the start, with no zero-point energy or correction for images. Where it has several, those within 0.1 eV of that one were tested too, and some lower ones, as where its prefactor is large. Its rate adds the waiting time over any of them that lengthens the wait by a quarter or more in some method. An untested one may still be the slowest. A rate is along that one way, and counts no time in any minimum but the start. A hop's end may fall further. A single hop may be undone, so these aren't the activation energies of diffusion. Climbing-image nudged elastic bands (NEBs) ran towards the likeliest neighbouring minima. A saddle was sought at each hump, and any that converged was relaxed down both sides, until saddles, or NEBs with no hump, joined the two ends, or a few rounds had run. The lowest hops found are given, with each sort of end in turn. Rates are from harmonic transition-state theory with quantum modes and no thermal expansion, times Skodje and Truhlar's tunnelling factor for a parabolic barrier. A prefactor is one saddle's rate divided by exp(−barrier/kT), so it includes the zero-point energy, which the barrier leaves out. Every method's rate has r²SCAN's prefactor, in which any other mode within 15 cm⁻¹ of zero counts as 15. The modes are the whole cell's, at the lower cutoff. Structures and charges are r²SCAN's. In, Ga and Zn count as bonded to O within 2.65, 2.35 and 2.5 Å, and to H within 2.45, 2.2 and 2.25. A bond to O is broken or made if it passes that by 0.15 Å on both sides. Coordinates are in Å from the O, the vacant site, the H or the middle of two H.", "film's_making": "The film is modelled by 7 cubic, periodic and stoichiometric cells of 174 atoms, with no surface and no hydrogen of their own. A learned potential cooled each from a melt, at 30 K/ps from 1,900 to 700 K, at no pressure. Most compositions were cooled more slowly, but those like this one then tend to crystallise. 1 more of this film's cells was dropped for beginning to crystallise. r²SCAN relaxed the cells to zero pressure, though a cube keeps a shear stress of about 1 GPa, and aged them: it put a vacancy (neutral, and +2) or a proton at each O, or a hydride beside each metal atom, relaxed, undid that and relaxed again, and kept any form that was over 0.04 eV lower with no O–O or metal–metal bond. A wider search can still find lower ones. A sputtered or ALD film isn't made so, and its structure may differ.", "known_errors": "At 34 sites r²SCAN's search was repeated with twice the effort and another seed. Of their 50 lowest barriers, 37 stayed within 0.05 eV. The rest moved by a median of 24%, and three several-fold, mostly as the defect began in another form. At the full cutoff and with opposite finite differences, 12 hops' r²SCAN prefactors moved by 0.08 of a decade (root mean square; 20%), but the harmonic approximation itself wasn't tested. Converged again in cells eight times as large, in r²SCAN at the lower cutoff, 61 barriers moved by 0.10 eV (root mean square; 12% of their mean), and most where the defect rearranges the film widely. Nine more had saddles whose filled level lay over r²SCAN's conduction edge or within 0.3 eV of it, and at least four of those ionised. Even with their electrons kept at the defect, the nine fell by 25% on average (17% in HSE06 at those structures), and two by over 75%. At the same structures, 31 r²SCAN barriers differed in VASP by 0.05 eV (root mean square; 6%). Against the RPA at the same structures, 36 barriers of defects with H were on average 12% lower in r²SCAN, and 7 to 8% in HSE06 and DD-PBE0, while HISS's scattered by 12%. For 24 of bare vacancies, the root mean square difference was 5% in HSE06 and DD-PBE0, 10% in r²SCAN and 14% in HISS. ", "lab_check": "We found no measurement of single hops in a film, or of H⁻'s, so only H⁺'s long-range diffusion was tested. For H⁺ in crystalline In₂O₃, HSE06's diffusivity at 450 °C was 6 times the measured one, within our bar of 30 times, but its activation energy was 44% (0.21 eV) too high, which misses our bar of 25%. In amorphous InGaZnO₄, HSE06's diffusivity (a geometric mean of eight cells) was off from four measured ones by a factor of 12 (from the logarithms' root mean square), within the bar of 30, being about 12 times too low at 100 °C and 19 times too high at 400. Its activation energy was 54% (0.44 eV) over the slope through those four, which misses the bar of 25%, and the other methods' were 46 to 68% over. The search was widened after the first comparison, in which HSE06 had a factor of 14 and 61%. The four are from one study, by way of a later paper's figure, of films rich in H whose ratio we took to be 1:1:1, and don't lie on one line: deuterium's slope up to 200 °C is 0.89 eV, and H's from 300 °C is 1.29. In crystalline ZnO, where we set no bar as measured slopes disagree, HSE06's diffusivity at 300 °C was about 85 times two measured ones, which traps may lower. Models of films' anneals and transistors' drift that were built on like calculations have missed their tests against measurements.", "cell": {"atoms": "In60 Zn12 O102", "side_Å": 13.31, "film's_density_g/cm³": 6.63}, "site": "cell 2, site 84, an O that was chosen at random, apart from its cell's others", "charges": [{"charge": "+1", "start": {"hydrogen_is": "a hydroxyl", "hydrogen": [{"nearest_O_Å": 1.001, "next_O_Å": 1.68, "between_those_O_Å": 2.67, "nearest_O's_metals": "In at 2.14 Å (5 O), In at 2.22 Å (6 O), In at 2.33 Å (5 O)", "Bader_charge_e": 0.61}]}, "search": "15 relaxations at neighbouring places, 37 NEBs and 34 saddles", "hops": [{"hop": "the proton moves to another O", "saddles_on_the_way": 1, "H_moves_Å": [1.92], "film's_change": {"furthest_move": "O by 0.73 Å", "move_over_0.5_Å": "3 O and 1 In", "bonds_broken": "2 In–O", "bonds_made": "3 In–O"}, "saddle": {"its_unstable_mode_moves_most": "H", "hydrogen": [{"nearest_O_Å": 1.19, "next_O_Å": 1.31, "between_those_O_Å": 2.47, "nearest_O's_metals": "In at 2.12 Å (4 O), In at 2.21 Å (5 O), In at 2.33 Å (5 O)", "Bader_charge_e": 0.6}], "atoms_within_3.5_Å_of_the_moving_H_xyz": "H 0.00 0.00 0.00; O 1.01 -0.37 -0.50; O -1.02 0.72 0.39; In 1.32 1.73 -0.52; O -0.96 0.15 -2.49; In -2.59 -0.04 -1.03; In -1.55 -0.41 2.29; In 0.34 -1.42 -2.47; O -0.27 -2.06 2.24; O -2.62 -1.45 0.62; In 2.87 -1.48 -0.08; In -1.13 -2.99 0.57; O -0.29 1.28 3.01; O 1.97 2.33 1.32; O 0.08 2.98 -1.48; O -0.34 -3.07 -1.37; In -1.57 2.49 1.70", "imaginary_wavenumber_cm⁻¹": 1089}, "end": {"hydrogen_is": "a hydroxyl", "hydrogen": [{"nearest_O_Å": 0.978, "next_O_Å": 1.96, "between_those_O_Å": 2.94, "nearest_O's_metals": "In at 2.21 Å (6 O), In at 2.24 Å (6 O), In at 2.34 Å (6 O)", "Bader_charge_e": 0.58}]}, "end_over_the_start_eV": {"r²SCAN": 0.3, "HSE06": 0.19, "DD-PBE0": 0.19, "HISS": 0.01, "HSE06, relaxed": 0.2}, "barrier_eV": {"r²SCAN": 0.73, "HSE06": 0.68, "DD-PBE0": 0.69, "HISS": 0.65, "HSE06, relaxed": 0.69}, "barrier's_range_across_methods": {"eV": 0.07, "percent_of_their_mean": 11}, "repeats": [{"method": "r²SCAN in VASP 6.6.1, with its usual PAW potentials (In_d, Ga_d, Zn, O and H), at 600 eV and at the same k-point and structures. Where a filled level lies within 0.5 eV of the conduction edge, the lower of a singlet and a triplet is taken. A charged cell's PBEsol start warns of BRMIX, as it begins from neutral atoms.", "barrier_eV": 0.75}], "zero-point_change_eV": -0.09, "rates": {"100 °C": {"prefactor_THz": 140.0, "log10_of_the_rate_per_second": {"r²SCAN": 4.3, "HSE06": 4.9, "DD-PBE0": 4.8, "HISS": 5.3, "HSE06, relaxed": 4.8}, "range_in_decades": 1.0, "H's_rate_over_D's": 5.4}, "250 °C": {"prefactor_THz": 41.0, "log10_of_the_rate_per_second": {"r²SCAN": 6.6, "HSE06": 7.0, "DD-PBE0": 7.0, "HISS": 7.3, "HSE06, relaxed": 6.9}, "range_in_decades": 0.7, "H's_rate_over_D's": 3.0}, "400 °C": {"prefactor_THz": 23.0, "log10_of_the_rate_per_second": {"r²SCAN": 7.9, "HSE06": 8.2, "DD-PBE0": 8.2, "HISS": 8.5, "HSE06, relaxed": 8.2}, "range_in_decades": 0.6, "H's_rate_over_D's": 2.3}}}, {"hop": "the proton moves to another O", "saddles_on_the_way": 1, "H_moves_Å": [2.45], "film's_change": {"furthest_move": "In by 1.03 Å", "move_over_0.5_Å": "1 In and 3 O", "bonds_broken": "3 In–O", "bonds_made": "4 In–O and 1 Zn–O"}, "saddle": {"its_unstable_mode_moves_most": "H", "hydrogen": [{"nearest_O_Å": 1.177, "next_O_Å": 1.27, "between_those_O_Å": 2.44, "nearest_O's_metals": "In at 2.16 Å (5 O), In at 2.26 Å (6 O), In at 2.26 Å (5 O)", "Bader_charge_e": 0.6}], "atoms_within_3.5_Å_of_the_moving_H_xyz": "H 0.00 0.00 0.00; O 0.67 -0.03 0.97; O -0.66 -0.16 -1.08; In 0.96 -1.36 -1.54; In -1.24 1.84 -1.38; O -0.24 2.61 0.31; In -0.27 -1.87 1.88; In -0.32 1.61 2.17; O 0.26 -2.82 0.08; O 2.40 0.09 -1.61; In 2.64 0.84 1.08; O -2.30 -1.64 1.32", "imaginary_wavenumber_cm⁻¹": 764}, "end": {"hydrogen_is": "a hydroxyl", "hydrogen": [{"nearest_O_Å": 0.986, "next_O_Å": 1.88, "between_those_O_Å": 2.84, "nearest_O's_metals": "In at 2.20 Å (6 O), In at 2.30 Å (5 O), In at 2.43 Å (6 O)", "Bader_charge_e": 0.59}]}, "end_over_the_start_eV": {"r²SCAN": 0.19, "HSE06": 0.22, "DD-PBE0": 0.22, "HISS": 0.24, "HSE06, relaxed": 0.22}, "barrier_eV": {"r²SCAN": 0.73, "HSE06": 0.79, "DD-PBE0": 0.8, "HISS": 0.94, "HSE06, relaxed": 0.75}, "barrier's_range_across_methods": {"eV": 0.21, "percent_of_their_mean": 26}, "zero-point_change_eV": -0.15, "rates": {"100 °C": {"prefactor_THz": 5100.0, "log10_of_the_rate_per_second": {"r²SCAN": 5.9, "HSE06": 5.0, "DD-PBE0": 5.0, "HISS": 3.1, "HSE06, relaxed": 5.5}, "range_in_decades": 2.8, "H's_rate_over_D's": 3.8}, "250 °C": {"prefactor_THz": 1500.0, "log10_of_the_rate_per_second": {"r²SCAN": 8.2, "HSE06": 7.5, "DD-PBE0": 7.5, "HISS": 6.2, "HSE06, relaxed": 7.9}, "range_in_decades": 2.0, "H's_rate_over_D's": 2.6}, "400 °C": {"prefactor_THz": 830.0, "log10_of_the_rate_per_second": {"r²SCAN": 9.5, "HSE06": 9.0, "DD-PBE0": 9.0, "HISS": 7.9, "HSE06, relaxed": 9.3}, "range_in_decades": 1.6, "H's_rate_over_D's": 2.1}}}, {"hop": "the proton moves to another O", "saddles_on_the_way": 4, "H_moves_Å": [3.7], "film's_change": {"furthest_move": "O by 0.69 Å", "move_over_0.5_Å": "2 O", "bonds_broken": "2 In–O", "bonds_made": "2 In–O"}, "saddle": {"its_unstable_mode_moves_most": "H", "hydrogen": [{"nearest_O_Å": 1.215, "next_O_Å": 1.24, "between_those_O_Å": 2.38, "nearest_O's_metals": "In at 2.07 Å (5 O), In at 2.14 Å (5 O), In at 2.20 Å (5 O)", "Bader_charge_e": 0.59}], "atoms_within_3.5_Å_of_the_moving_H_xyz": "H 0.00 0.00 0.00; O 0.00 -0.71 -0.99; O -0.54 0.41 1.04; In -2.00 -0.45 -0.52; In 0.96 -0.57 2.12; Zn 1.86 1.86 -0.23; O 2.32 0.73 1.29; O 1.67 -2.18 0.99; In 0.88 -2.71 -0.85; In 0.59 -0.03 -2.93; O 2.00 1.10 -1.94; In -1.30 2.36 1.46; O -2.84 1.36 -0.10; O -2.52 -2.09 0.64; O 0.62 3.28 0.43", "imaginary_wavenumber_cm⁻¹": 1076}, "end": {"hydrogen_is": "a hydroxyl", "hydrogen": [{"nearest_O_Å": 0.989, "next_O_Å": 2.04, "between_those_O_Å": 3.01, "nearest_O's_metals": "In at 2.10 Å (5 O), In at 2.19 Å (5 O), In at 2.24 Å (5 O)", "Bader_charge_e": 0.61}]}, "end_over_the_start_eV": {"r²SCAN": 0.23, "HSE06": 0.17, "DD-PBE0": 0.18, "HISS": 0.07, "HSE06, relaxed": 0.19}, "barrier_eV": {"r²SCAN": 0.82, "HSE06": 0.79, "DD-PBE0": 0.8, "HISS": 0.76, "HSE06, relaxed": 0.81}, "barrier's_range_across_methods": {"eV": 0.06, "percent_of_their_mean": 8}, "zero-point_change_eV": -0.09, "other_saddles_that_slow_it": [{"over_r²SCAN's_highest_eV": {"r²SCAN": -0.11, "HSE06": -0.08, "DD-PBE0": -0.08, "HISS": -0.04}, "imaginary_wavenumber_cm⁻¹": 50, "zero-point_change_eV": 0.0, "prefactor_THz": {"100 °C": 0.92, "250 °C": 0.99, "400 °C": 1.0}}], "rates": {"100 °C": {"prefactor_THz": 62.0, "log10_of_the_rate_per_second": {"r²SCAN": 2.1, "HSE06": 2.2, "DD-PBE0": 2.2, "HISS": 2.2, "HSE06, relaxed": 2.0}, "range_in_decades": 0.2, "H's_rate_over_D's": 2.0}, "250 °C": {"prefactor_THz": 19.0, "log10_of_the_rate_per_second": {"r²SCAN": 4.9, "HSE06": 5.0, "DD-PBE0": 4.9, "HISS": 5.0, "HSE06, relaxed": 4.9}, "range_in_decades": 0.1, "H's_rate_over_D's": 1.6}, "400 °C": {"prefactor_THz": 11.0, "log10_of_the_rate_per_second": {"r²SCAN": 6.4, "HSE06": 6.5, "DD-PBE0": 6.5, "HISS": 6.5, "HSE06, relaxed": 6.4}, "range_in_decades": 0.1, "H's_rate_over_D's": 1.4}}, "notes": ["Its rates, and H's over D's (in r²SCAN), count the other saddle given too, while the barrier and the prefactor beside them are those of r²SCAN's highest alone. A height over it is from single points at both saddles, as the search left them, with spin tested only at a narrow gap. Relaxed HSE06 takes HSE06's."]}]}, {"charge": "−1", "start": {"hydrogen_is": "H on metal", "hydrogen": [{"nearest_O_Å": 2.459, "its_metals": "In at 1.98 Å (5 O), In at 2.02 Å (5 O)", "Bader_charge_e": -0.48}]}, "search": "42 relaxations at neighbouring places, 14 NEBs and 16 saddles", "ionising": "It can give electrons to the conduction band, as it becomes a hydroxyl. In r²SCAN the lowest such way found has its top 0.53 eV over the start. That is only an upper bound, and has no rate, since the band lies well over its true edge at this k-point.", "hops": "None with a converged saddle and its electrons trapped all the way was found within about 2.5 eV, which doesn't show that there is none.", "notes": ["It also shifts to and from a neighbouring place, over less than 0.2 eV and with too low a barrier back to count as a hop."]}], "note_on_the_runs": "A run of rough relaxations has up to four, with the time of all and the steps of the longest.", "run_times": ["rough r²SCAN relaxations of a search, in our DFT code, 10 runs (175 atoms): 105 to 392 s each on 8 vCPUs (AMD EPYC).", "rough r²SCAN bands, with their saddles and descents, in our DFT code, 41 runs (175 atoms): 102 to 4,797 s each on 8 vCPUs (AMD EPYC, Intel Xeon).", "rough r²SCAN bands, with their saddles and descents, in our DFT code, 10 runs (175 atoms): 197 to 3,187 s each on 4 vCPUs (AMD EPYC, Intel Xeon).", "r²SCAN saddle search and single point, in our DFT code, 4 runs (175 atoms): 270 to 613 s each on 8 vCPUs (AMD EPYC).", "single points in HSE06, DD-PBE0, HISS, with the search for lower states, in our DFT code, 6 runs (175 atoms): 43 to 46 s each on one H100.", "HSE06 saddle search and single point, in our DFT code, 3 runs (175 atoms): 32 to 49 s each on one H100.", "r²SCAN relaxation and single point, in our DFT code, 3 runs (175 atoms): 229 to 545 s each on 8 vCPUs (AMD EPYC, Intel Xeon).", "HSE06 relaxation and single point, in our DFT code, 3 runs (175 atoms): 25 to 29 s each on one H100.", "the whole cell's rough r²SCAN force constants, by finite differences, in our DFT code, 5 runs (175 atoms): 219 to 251 s each on one H100.", "rough r²SCAN relaxations of a search, in our DFT code, 6 runs (175 atoms): 171 to 839 s each on 4 vCPUs (AMD EPYC).", "single points in r²SCAN, HSE06, DD-PBE0, HISS, with the search for lower states, in our DFT code, 2 runs (175 atoms): 49 to 61 s each on one H100."]}